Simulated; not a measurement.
{"formula": "BaCaAlF7", "space_group": "P2/c", "property": "lattice thermal conductivity", "of": {"temperature_K": 300}, "method": {"name": "the phonons' Boltzmann equation with three-phonon, four-phonon and isotope scattering, and wave-like tunnelling between branches, on forces from r²SCAN", "program": "The DFT code, phono3py 4.13 and FourPhonon 1.3, with our own scripts for the force constants", "known_error": "In our test of r²SCAN near 300 K on 44 crystals that are bonded in three dimensions, it lay typically 13% above single crystals' measured values and 50% above polycrystals', and one in ten was off by a factor of 2."}, "notes": ["The conductivity is a mean over directions, for the perfect lattice as it is at 0 K, whether or not that survives to this temperature.", "The force constants were fitted to the forces in 70 randomly displaced supercells, with Born charges found by perturbation theory with r²SCAN.", "The strongest bonds set the cubic forces' share, which says little of a loosely held atom.", "The carriers' medians are weighted by the heat that each mode carries, and that of the free path needn't be the product of the other two. These medians follow whichever modes still carry the heat, so more scattering can raise them.", "Branches are counted from the lowest at each wavevector.", "The phonons' mesh has 147 wavevectors, and a listed mode's share of the heat is that of all its equivalent wavevectors together. The modes nearest Γ also stand for the longer waves that the mesh misses, so their shares, and those of the lowest frequencies, depend on the mesh.", "Tunnelling between branches is in the conductivity, and is left out of the shares of the heat and of the medians.", "The grains' walls are taken to scatter every phonon. The values by axis within one grain have the bulk crystal's tunnelling.", "An element's sites are numbered in the order in which the structure lists them.", "Wavevectors q are in the reciprocal axes of the conventional cell.", "The remaining notes are on the crystal's structure and ground state.", "The gap of a halide in r²SCAN is typically 25 to 35% too narrow, by our tests."], "structure": {"cell": {"a": 5.349, "b": 5.366, "c": 19.323, "beta": 103.73}, "sites": [["Ba", "4g", 0.1822, 0.2389, 0.4325], ["Ca", "2e", 0, 0.6784, 0.25], ["Ca", "2f", 0.5, 0.2051, 0.25], ["Al", "4g", 0.3183, 0.226, 0.6195], ["F", "4g", 0.0041, 0.282, 0.5606], ["F", "4g", 0.1581, 0.0304, 0.6756], ["F", "4g", 0.224, 0.3612, 0.3079], ["F", "4g", 0.2619, 0.4848, 0.674], ["F", "4g", 0.3398, 0.0464, 0.0658], ["F", "4g", 0.3838, 0.8604, 0.3188], ["F", "4g", 0.4639, 0.4076, 0.5641]], "relaxed_in": "r²SCAN", "starting_structure": "a measured one from the Crystallography Open Database"}, "values": {"conductivity_W_per_m_K": 1.5, "conductivity_by_axis_W_per_m_K": {"a": 1.6, "b": 1.5, "c": 1.4}, "principal_conductivities_W_per_m_K": [1.4, 1.5, 1.6], "isotopically_pure_conductivity_W_per_m_K": 1.5, "conductivity_in_100_nm_grains_W_per_m_K": 1.3, "conductivity_by_axis_within_one_100_nm_grain_W_per_m_K": {"a": 1.4, "b": 1.3, "c": 1.2}, "frequency_below_which_heat_is_carried_in_100_nm_grains_cm-1": {"50%": 51, "90%": 211}, "percent_of_heat_by_the_lowest_three_branches_in_100_nm_grains": 47, "lattice_thermal_diffusivity_mm2_per_s": 0.59, "isochoric_heat_capacity_MJ_per_m3_K": 2.56, "heat_carriers": {"median_free_path_nm": 14, "median_speed_km_per_s": 2.3, "median_lifetime_ps": 5.3, "percent_of_heat_capacity_that_carries_half_the_heat": 0.53}, "frequency_below_which_heat_is_carried_cm-1": {"50%": 47, "90%": 177}, "percent_of_heat_by_frequency_cm-1": {"0 to 50": 57, "50 to 100": 26, "100 to 150": 6, "150 to 200": 2, "200 to 250": 2, "250 to 300": 1, "300 to 350": 1, "350 to 400": 2, "over 400": 4}, "percent_of_heat_by_branch": {"1": 22, "2": 18, "3": 13, "4": 5, "5": 12, "6": 4, "7 to 120": 27}, "modes_that_carry_the_most_heat": [{"branch": 5, "at": "q = (0, 0, 1/3)", "equivalent_wavevectors": 2, "frequency_cm-1": 35, "speed_km_per_s": 5.7, "lifetime_ps": 13, "percent_of_heat": 5.2}, {"branch": 3, "at": "q = (0, 1/7, 0)", "equivalent_wavevectors": 2, "frequency_cm-1": 42, "speed_km_per_s": 4.1, "lifetime_ps": 9.1, "percent_of_heat": 3.1}, {"branch": 1, "at": "q = (1/7, 0, 0)", "equivalent_wavevectors": 2, "frequency_cm-1": 24, "speed_km_per_s": 2.9, "lifetime_ps": 19, "percent_of_heat": 3.0}, {"branch": 2, "at": "q = (0, 0, 1/3)", "equivalent_wavevectors": 2, "frequency_cm-1": 14, "speed_km_per_s": 2.3, "lifetime_ps": 43, "percent_of_heat": 2.7}, {"branch": 1, "at": "q = (0, 1/7, 1/3)", "equivalent_wavevectors": 4, "frequency_cm-1": 30, "speed_km_per_s": 2.9, "lifetime_ps": 9.1, "percent_of_heat": 2.4}, {"branch": 1, "at": "q = (0, 1/7, 0)", "equivalent_wavevectors": 2, "frequency_cm-1": 22, "speed_km_per_s": 2.5, "lifetime_ps": 19, "percent_of_heat": 2.4}, {"branch": 5, "at": "q = (1/7, 0, −1/3)", "equivalent_wavevectors": 2, "frequency_cm-1": 48, "speed_km_per_s": 4.1, "lifetime_ps": 7.1, "percent_of_heat": 2.4}, {"branch": 2, "at": "q = (0, 1/7, 1/3)", "equivalent_wavevectors": 4, "frequency_cm-1": 32, "speed_km_per_s": 2.8, "lifetime_ps": 9.5, "percent_of_heat": 2.4}], "heat_capacity_weighted_anharmonic_linewidth_percent_of_frequency": 3.7, "cubic_forces_at_classical_thermal_displacements_percent_of_harmonic": 18, "four_phonon_percent_of_heat_carrying_phonons_scattering": 10, "tunnelling_percent_of_conductivity": 27}, "ground_state": {"method": "r²SCAN", "program": "dft", "energy_above_hull_meV_per_atom": 0, "magnetic_order": "none"}, "notes_on_the_results": {"notes": ["The direction of the lowest principal value lies 9° from the normal to a and b.", "The conductivity would be 9% higher without four-phonon scattering, and unchanged in the relaxation-time approximation.", "Our own correction for the longest sound waves, which phono3py's mesh samples poorly, gives 13% of the conductivity.", "Tunnelling isn't calculated again for the mean values without four-phonon scattering, with one isotope of each element and in grains, but is held at 0.41 W/(m K).", "By the fitted force constants, the lowest optical mode at Γ is 42 cm⁻¹, moving the atoms mostly along b, with 52% of its kinetic energy on F (11% on F6), 20% on Ca and 19% on Ba; and the lowest mode of the waves that double the cell, at q = (0, 0, 1/2), is 19 cm⁻¹, with 45% of its kinetic energy on F, 33% on Ba and 13% on Ca. Under 40 cm⁻¹ the fit can be off by tens of cm⁻¹, and can hide a weak instability.", "A separate calculation of its harmonic spectrum, by frozen waves, found no imaginary mode at its own wavevectors."]}, "run_times": {"this_property": ["Drawing of randomly displaced supercells: 5 s on 4 vCPUs (Intel Xeon).", "r²SCAN single point, 5 runs: from 42 s (200 atoms, 1 k-point) to 2.0 min (200 atoms, 4 k-points) on 4 vCPUs (Intel Xeon), summing to 5.8 min.", "r²SCAN single point, 65 runs: from 9 s (120 atoms, 2 k-points) to 51 s (200 atoms, 3 k-points) on 16 vCPUs, summing to 24 min.", "r²SCAN single point, 4 runs: from 3 s (200 atoms, 2 k-points) to 4 s (200 atoms, 3 k-points) on one H100 GPU, summing to 13 s.", "r²SCAN DFPT permittivity and Born charges with their ground state (40 atoms, 18 k-points, further k-points of its own for the field's response): 49 s on 16 vCPUs (AMD EPYC).", "phono3py and FourPhonon, phonon Boltzmann transport with three-phonon scattering and randomly sampled four-phonon processes, after a fit of force constants to given forces (40 atoms, 147 three-phonon q-points): 25 min on 16 vCPUs (AMD EPYC).", "Together these used 14 vCPU-hours and 13 s of an H100."]}}